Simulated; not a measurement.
{"material": "amorphous SiO₂/largely crystalline HfO₂ with an oxide layer of 50% Be and 50% P", "family": "dipole layers between amorphous silica and largely crystalline hafnia", "design": {"dopant": "Be", "codopant": "P", "share": 50}, "added_cations_1e14_per_cm2": {"Be": 3.63, "P": 3.63}, "method": "Learned potentials made this structure. NEP89 quenched the two films, and PET-MAD relaxed them, and then, with every mass set to 25 u, melted the middle of the stack at 5000 K, held it at 3200 K for 4.5 ps, cooled it to 1400 K in 9 ps and then to 100 K, and relaxed it. r²SCAN at 500 eV (PAW, Γ point, dipole correction) then relaxed it for up to 12 steps, towards 0.12 eV/Å. Atoms tagged 0 stayed where the potentials put them, and those tagged 2 moved as one body. The undoped stacks' and crystalline oxides' values were calculated beforehand in the DFT code, with the same PAW files. A threshold shift is the vacuum step of a blank, which is the same stack with a layer of HfO₂, less this stack's. In trials with P alone, no chain of bonds joined the silica to the hafnia in 3 of 16 cells. The shift of such a cell is that of two separate faces with the oxide between them, and not of a bonded gate stack.", "check_against_measurements": "This method missed its check: for six elements, differences between mean shifts were 0.32 V off, where 0.25 was allowed and predicting no change gives 0.44. That supports a large change's direction, and not its size. The other quantities are unchecked. No measured shift was compared for Be. No measured shift was compared for P.", "limits": "There is no silicon channel, gate metal or fixed charge, and the layer was put at the interface by hand. The potentials have no explicit long-range electrostatics. PET-MAD's energies favour large dipoles more than r²SCAN's do, so it probably exaggerates differences between layers. The slab's free faces can set its gap. The melt's height is fixed by an assumed volume for each oxide, which the added thickness mostly repeats.", "note": "This is one small glass. Its step scatters from glass to glass by 0.6 to 1.2 V, depending on the layer, so only the mean of many is a prediction. A state's shares are as the DFT code divides it among the atoms, and another division would give other shares.", "zero_of_the_shifts": "The blank only adds HfO₂ to HfO₂, which should shift nothing, yet its vacuum step lies 0.26 ± 0.05 V from that of the stack with no layer, for an unknown cause. So the zero of these shifts is unsure by about that much, and those from the blank were mostly more negative than the measured ones. This layer's mean shift is negative from the blank and positive from the stack with no layer, so the calculation doesn't show which way it moves a threshold.", "threshold_shift_of_all_cells_V": {"mean": -0.254, "standard_error": 0.106, "cells": 126, "mean_from_the_stack_with_no_layer": 0.026}, "r2SCAN": {"vacuum_step_hafnia_less_silica_eV": -1.591, "slab_gap_eV": 4.142, "highest_filled_state_shares": {"Si": 0.0, "O": 0.96, "Hf": 0.04, "P": 0.01, "Be": 0.0}, "lowest_empty_state_shares": {"Si": 0.0, "O": 0.39, "Hf": 0.61, "P": 0.0, "Be": 0.0}, "threshold_shift_V": -0.01, "largest_force_left_eV_per_angstrom": 0.101, "dopants": {"Be": {"effective_coordination_number": 2.71, "oxygen_bond_angstrom": 1.513, "share_of_its_oxygens_on_Si": 0.36, "share_of_its_oxygens_on_Hf": 0.36}, "P": {"effective_coordination_number": 3.92, "oxygen_bond_angstrom": 1.529, "share_of_its_oxygens_on_Si": 0.19, "share_of_its_oxygens_on_Hf": 0.62}}, "Si_O_Si_bridges": 44, "oxygens_on_one_Si": 8, "O_O_bonds": 0}, "structure_from_the_learned_potentials": {"cell_angstrom": [10.5, 10.5, 29.0], "elements": "Si Si Si Si O Si O O O O O O O O Si O Si O O O O Si Si O Si O Si Si O Si O Si O O Si O O Si Si O Si O O O Si O Si O O O O O O O O Si O O O Si O O O O O O Si O O O Si O O O O Hf Hf Hf O O Hf O Hf O Hf O O Hf O O Hf Hf O O Hf Hf O O Hf Hf O O O O Hf O O Hf O Hf O O Hf O O O O O O O Hf O O O O Hf Hf O O O O O Hf Hf O O O O O O O O Hf Hf P Be O O O Be O O O O Be P O Be O O O O O P O P", "tags": "1011010101001010100110011001000000101001000111001101111100101101010111101222222221111221111221211111112211122121212122121112112122111222121222221111111111111111111111", "positions_angstrom": [[4.181, 10.398, 13.63], [0.029, 0.477, 6.251], [4.308, 1.176, 10.985], [1.428, 0.964, 9.901], [0.359, 4.674, 5.611], [10.058, 3.315, 10.562], [9.82, 3.483, 7.634], [8.683, 0.492, 12.595], [0.684, 6.24, 7.821], [5.342, 10.347, 14.696], [0.181, 1.954, 5.599], [3.672, 9.9, 7.903], [0.102, 6.554, 10.552], [10.15, 7.222, 5.622], [4.558, 3.878, 9.566], [7.643, 7.976, 5.7], [10.434, 5.753, 9.155], [6.54, 6.491, 7.498], [8.519, 3.264, 5.331], [4.968, 10.449, 10.134], [1.516, 8.267, 12.509], [5.299, 6.483, 8.51], [2.772, 0.63, 7.301], [1.589, 5.144, 12.316], [9.295, 0.047, 14.017], [7.267, 3.893, 7.553], [9.726, 9.904, 8.772], [3.124, 5.161, 11.898], [4.418, 3.445, 8.002], [9.18, 8.419, 6.127], [9.658, 9.838, 5.451], [4.358, 3.107, 6.432], [4.987, 6.878, 5.42], [2.139, 1.494, 8.529], [0.1, 5.645, 11.949], [1.559, 10.446, 6.459], [4.037, 9.032, 12.768], [0.732, 6.16, 6.191], [6.57, 6.749, 5.91], [5.191, 7.981, 9.133], [3.713, 6.039, 6.082], [9.44, 8.628, 7.746], [3.912, 6.239, 7.686], [4.985, 2.528, 10.372], [4.204, 9.252, 9.334], [3.609, 6.689, 11.803], [8.556, 4.02, 8.508], [9.779, 0.637, 7.695], [4.565, 1.091, 12.576], [10.034, 6.627, 13.064], [2.232, 6.563, 5.69], [0.29, 1.885, 10.628], [5.495, 5.233, 9.55], [9.812, 9.025, 13.879], [8.586, 3.122, 9.854], [0.408, 7.866, 13.668], [7.074, 5.351, 5.26], [8.817, 5.601, 8.831], [9.773, 4.23, 11.873], [9.993, 3.36, 6.022], [0.5, 4.279, 9.635], [2.68, 0.994, 10.92], [3.708, 4.437, 5.734], [0.678, 10.047, 9.558], [3.584, 1.677, 6.343], [0.207, 0.903, 14.272], [7.146, 3.866, 5.928], [3.3, 4.377, 10.492], [3.009, 8.73, 10.316], [8.597, 10.044, 9.89], [2.995, 8.192, 11.859], [5.812, 2.971, 5.698], [1.524, 7.688, 17.712], [0.827, 6.652, 23.687], [7.831, 6.651, 23.68], [4.33, 0.032, 22.21], [6.08, 2.697, 23.31], [7.83, 0.034, 22.211], [6.08, 4.168, 21.918], [9.582, 6.696, 21.725], [9.579, 2.697, 23.317], [4.474, 0.234, 20.041], [4.583, 9.449, 18.192], [7.78, 0.222, 20.063], [0.739, 9.538, 18.233], [6.081, 6.695, 21.724], [9.581, 4.168, 21.926], [4.255, 4.114, 18.501], [9.272, 8.578, 18.495], [4.19, 8.025, 19.581], [7.831, 9.71, 17.586], [7.83, 5.282, 22.207], [7.826, 3.845, 23.738], [2.702, 10.235, 18.304], [0.83, 5.284, 22.213], [5.962, 6.759, 19.627], [3.456, 2.303, 17.719], [7.842, 6.02, 20.013], [1.33, 6.079, 16.419], [2.85, 1.429, 19.532], [2.218, 3.48, 19.488], [4.458, 2.746, 20.041], [2.577, 1.448, 21.728], [2.579, 9.42, 21.926], [9.392, 1.419, 19.623], [0.84, 0.492, 19.901], [10.066, 5.257, 15.557], [0.828, 0.035, 22.213], [6.082, 1.445, 21.727], [5.895, 7.006, 16.328], [2.576, 6.699, 21.729], [1.935, 1.981, 15.634], [4.33, 5.283, 22.209], [4.31, 5.497, 20.111], [4.332, 6.649, 23.683], [7.003, 8.757, 16.002], [9.579, 9.419, 21.921], [4.331, 3.842, 23.736], [2.917, 5.648, 17.907], [6.081, 9.417, 21.92], [6.107, 1.655, 19.552], [6.136, 0.335, 17.905], [7.856, 2.724, 19.427], [0.829, 1.402, 23.688], [0.793, 5.449, 19.834], [9.644, 6.962, 19.576], [2.58, 2.696, 23.313], [9.53, 0.435, 17.884], [7.828, 9.093, 23.738], [0.827, 9.094, 23.738], [0.855, 8.117, 19.978], [4.234, 3.428, 15.464], [2.52, 6.934, 19.455], [2.579, 7.947, 23.314], [4.33, 9.092, 23.737], [0.83, 3.845, 23.74], [6.533, 8.307, 18.484], [7.83, 1.402, 23.687], [5.651, 5.763, 17.91], [4.329, 1.4, 23.682], [2.58, 4.169, 21.924], [9.579, 1.448, 21.731], [6.08, 7.945, 23.31], [9.579, 7.946, 23.311], [8.936, 5.353, 16.561], [3.227, 2.498, 16.239], [1.118, 7.489, 15.033], [5.037, 5.769, 14.957], [0.887, 4.236, 17.5], [7.456, 3.499, 18.124], [2.639, 0.066, 14.275], [8.419, 4.024, 17.09], [2.585, 5.222, 15.082], [7.785, 6.211, 16.067], [8.618, 0.084, 11.226], [3.958, 4.712, 14.686], [3.958, 4.431, 13.136], [6.753, 10.0, 15.079], [4.38, 8.23, 16.699], [5.977, 3.163, 18.052], [9.651, 6.104, 17.755], [8.168, 0.211, 15.176], [10.295, 3.212, 19.486], [0.91, 4.065, 18.978], [1.065, 10.143, 16.23], [1.468, 0.631, 15.155]]}, "structure_after_r2SCAN": {"cell_angstrom": [10.5, 10.5, 29.0], "elements": "Si Si Si Si O Si O O O O O O O O Si O Si O O O O Si Si O Si O Si Si O Si O Si O O Si O O Si Si O Si O O O Si O Si O O O O O O O O Si O O O Si O O O O O O Si O O O Si O O O O Hf Hf Hf O O Hf O Hf O Hf O O Hf O O Hf Hf O O Hf Hf O O Hf Hf O O O O Hf O O Hf O Hf O O Hf O O O O O O O Hf O O O O Hf Hf O O O O O Hf Hf O O O O O O O O Hf Hf P Be O O O Be O O O O Be P O Be O O O O O P O P", "tags": "1011010101001010100110011001000000101001000111001101111100101101010111101222222221111221111221211111112211122121212122121112112122111222121222221111111111111111111111", "positions_angstrom": [[4.455, 10.389, 13.517], [0.029, 0.477, 6.251], [4.39, 1.191, 10.916], [1.464, 0.967, 9.917], [0.359, 4.674, 5.611], [10.094, 3.336, 10.574], [9.82, 3.483, 7.634], [8.85, 0.761, 12.513], [0.684, 6.24, 7.821], [5.663, 10.352, 14.535], [0.181, 1.954, 5.599], [3.672, 9.9, 7.903], [0.147, 6.563, 10.541], [10.15, 7.222, 5.622], [4.58, 3.891, 9.548], [7.643, 7.976, 5.7], [10.438, 5.758, 9.154], [6.54, 6.491, 7.498], [8.519, 3.264, 5.331], [5.036, 10.472, 10.053], [1.666, 8.304, 12.518], [5.299, 6.483, 8.51], [2.772, 0.63, 7.301], [1.669, 5.179, 12.319], [9.531, 0.236, 13.872], [7.267, 3.893, 7.553], [9.726, 9.904, 8.772], [3.19, 5.19, 11.845], [4.418, 3.445, 8.002], [9.18, 8.419, 6.127], [9.658, 9.838, 5.451], [4.358, 3.107, 6.432], [4.987, 6.878, 5.42], [2.139, 1.494, 8.529], [0.174, 5.68, 11.954], [1.559, 10.446, 6.459], [4.241, 9.015, 12.681], [0.732, 6.16, 6.191], [6.57, 6.749, 5.91], [5.212, 7.985, 9.119], [3.713, 6.039, 6.082], [9.44, 8.628, 7.746], [3.912, 6.239, 7.686], [5.049, 2.554, 10.332], [4.242, 9.266, 9.306], [3.684, 6.707, 11.696], [8.556, 4.02, 8.508], [9.779, 0.637, 7.695], [4.767, 1.097, 12.475], [10.126, 6.711, 13.037], [2.232, 6.563, 5.69], [0.344, 1.912, 10.642], [5.515, 5.24, 9.545], [9.909, 9.186, 13.642], [8.618, 3.135, 9.869], [0.474, 7.98, 13.603], [7.074, 5.351, 5.26], [8.817, 5.601, 8.831], [9.839, 4.268, 11.882], [9.993, 3.36, 6.022], [0.512, 4.287, 9.619], [2.754, 1.012, 10.904], [3.708, 4.437, 5.734], [0.681, 10.064, 9.568], [3.584, 1.677, 6.343], [0.514, 0.982, 14.076], [7.146, 3.866, 5.928], [3.309, 4.367, 10.459], [3.05, 8.786, 10.302], [8.604, 10.08, 9.892], [3.116, 8.219, 11.827], [5.812, 2.971, 5.698], [1.985, 7.828, 17.538], [1.324, 6.767, 23.446], [8.327, 6.767, 23.439], [4.827, 0.148, 21.968], [6.576, 2.813, 23.069], [8.326, 0.15, 21.97], [6.576, 4.283, 21.676], [10.079, 6.812, 21.483], [10.076, 2.812, 23.076], [4.964, 0.339, 19.81], [5.061, 9.53, 17.977], [8.259, 0.342, 19.823], [1.188, 9.671, 18.054], [6.578, 6.811, 21.483], [10.077, 4.284, 21.685], [4.708, 4.216, 18.208], [9.753, 8.663, 18.234], [4.691, 8.116, 19.372], [8.302, 9.838, 17.379], [8.327, 5.398, 21.966], [8.322, 3.96, 23.496], [3.176, 10.294, 18.117], [1.327, 5.4, 21.972], [6.452, 6.852, 19.377], [3.81, 2.383, 17.478], [8.344, 6.133, 19.764], [1.699, 6.266, 16.256], [3.317, 1.521, 19.3], [2.653, 3.559, 19.305], [4.916, 2.847, 19.762], [3.073, 1.564, 21.486], [3.075, 9.536, 21.685], [9.849, 1.581, 19.4], [1.301, 0.63, 19.677], [10.541, 5.224, 15.317], [1.324, 0.15, 21.972], [6.578, 1.56, 21.486], [6.389, 7.094, 16.067], [3.073, 6.814, 21.488], [2.276, 2.18, 15.288], [4.826, 5.399, 21.967], [4.81, 5.576, 19.859], [4.828, 6.765, 23.442], [7.453, 8.85, 15.796], [10.076, 9.535, 21.68], [4.827, 3.958, 23.494], [3.38, 5.796, 17.697], [6.577, 9.532, 21.679], [6.562, 1.76, 19.307], [6.587, 0.437, 17.667], [8.29, 2.862, 19.221], [1.326, 1.518, 23.447], [1.284, 5.558, 19.579], [10.141, 7.064, 19.324], [3.076, 2.812, 23.072], [9.966, 0.568, 17.697], [8.325, 9.209, 23.496], [1.323, 9.21, 23.497], [1.324, 8.226, 19.794], [4.392, 3.878, 15.511], [3.012, 7.052, 19.248], [3.075, 8.063, 23.073], [4.827, 9.207, 23.496], [1.327, 3.96, 23.499], [7.024, 8.434, 18.308], [8.327, 1.517, 23.446], [6.136, 5.868, 17.648], [4.826, 1.516, 23.441], [3.076, 4.285, 21.683], [10.076, 1.563, 21.489], [6.577, 8.061, 23.069], [10.075, 8.061, 23.069], [9.416, 5.4, 16.308], [3.446, 2.743, 16.062], [1.074, 7.72, 15.048], [5.529, 5.923, 14.623], [1.459, 4.325, 17.237], [7.894, 3.606, 17.9], [2.929, 0.111, 14.146], [8.872, 4.105, 16.874], [3.035, 5.847, 14.798], [8.286, 6.293, 15.823], [8.684, 0.238, 11.179], [4.287, 5.041, 14.512], [4.136, 4.504, 13.042], [7.089, 10.118, 14.959], [4.869, 8.278, 16.507], [6.422, 3.251, 17.783], [10.174, 6.178, 17.481], [8.481, 0.401, 15.105], [10.711, 3.381, 19.159], [1.398, 4.175, 18.722], [1.433, 10.392, 16.112], [1.788, 0.792, 14.956]]}, "run_times": ["melt and quench of 2 cells with the learned potential PET-MAD, 64 runs (166 atoms): 2,256 to 5,092 s each on 4 vCPUs (AMD EPYC, Intel Xeon).", "r²SCAN relaxation, 126 runs (166 atoms): 120 to 810 s each on 16 vCPUs (AMD EPYC, Intel Xeon).", "HSE06 single point, 4 runs (166 atoms): 592 to 668 s each on 16 vCPUs (AMD EPYC, Intel Xeon)."]}